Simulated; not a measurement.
{"formula": "Y3Sc2Mg2", "space_group": "Cmmm", "property": "Bader charges", "method": {"name": "r²SCAN, with Bader's analysis of the density", "program": "our DFT code", "known_error": "In our tests on over 100 crystals, our DFT code's and VASP's mean charges of an element differed by 0.01 e in the median, and by about 0.3 e at most, in perchlorates, where our DFT code's match a calculation with all the electrons."}, "notes": ["Sites are numbered by element in the order of the structure's list, and are given only where an element's atoms differ by 0.05 e or more.", "A Bader charge is not an oxidation state: in a salt it's usually smaller, and in an alloy it also counts how the atoms share the space.", "Our own script averages the atoms' charges, and gives any maximum of the density on a bond between two like atoms of a non-metal or metalloid to those atoms.", "Electrons between the atoms, as in an electride, count as an atom's unless the density has a maximum there."], "caution": "Some of these results are doubtful; see the notes after them.", "values": {"mean_charges_e": {"Y": 0.72, "Sc": null, "Mg": -0.59}, "charges_of_unlike_sites_e": {"Y1": 0.51, "Y2": 0.82}, "mean_basin_volumes_Å3": {"Y": 25.8, "Sc": 27.7, "Mg": 30.2}, "electrons_outside_the_atoms_per_formula_unit": null}, "structure": {"cell": {"a": 5.085, "b": 22.625, "c": 3.419}, "sites": [["Y", "2a", 0, 0, 0], ["Y", "4i", 0, 0.1539, 0], ["Sc", "4j", 0, 0.2844, 0.5], ["Mg", "4j", 0, 0.4279, 0.5]], "relaxed_in": "r²SCAN", "starting_structure": "a calculated one from the Alexandria database"}, "ground_state": {"method": "r²SCAN", "program": "our DFT code", "energy_above_hull_meV_per_atom": 80, "magnetic_order": "antiferromagnetic"}, "notes_on_the_results": {"notes": ["The density has maxima away from the nuclei, whose 0.44 electrons per formula unit belong to no atom.", "Some are so faint that a small change of the density could remove them. Sc has −0.27 e with them and about −0.38 without, so its charge is not settled.", "The remaining notes are on the crystal's structure and ground state.", "Only some starts reach its moments, and DFT often gives such a metal moments that the real one lacks, so this one's may not be real."]}, "run_times": {"this_property": ["Our DFT code, r²SCAN single point with Bader charges, 2 runs (14 atoms, 264 k-points, spin-polarised): 2.4 to 3.1 min each on 16 vCPUs."]}}